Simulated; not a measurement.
{"formula": "TiSbS2", "space_group": "C2/c", "property": "band gap", "method": {"name": "HSE06, without phonons or spin–orbit coupling", "program": "dft", "known_error": "In our tests HSE06 closed several narrow gaps, of up to 0.3 eV, and an optical one of 0.75 eV. A zero can also be false where the real crystal has a lower symmetry."}, "notes": ["The calculation keeps the crystal's symmetry, so it could miss a gap that needs orbitals or charges to order, or atoms to pair."], "values": {"band_gap_eV": 0.0, "band_gap_with_spin_orbit_eV": null}, "structure": {"cell": {"a": 16.838, "b": 3.375, "c": 5.965, "beta": 96.16}, "sites": [["Ti", "4c", 0.25, 0.25, 0], ["Sb", "4e", 0, 0.1409, 0.25], ["S", "8f", 0.1644, 0.2445, 0.305]], "relaxed_in": "r²SCAN", "starting_structure": "a calculated one from the Alexandria database"}, "ground_state": {"method": "r²SCAN", "program": "dft", "energy_above_hull_meV_per_atom": 89, "band_gap_eV": 0.0, "band_gap_with_spin_orbit_eV": 0.0, "magnetic_order": "none"}, "notes_on_the_results": {"notes": ["HSE06 with spin–orbit coupling wasn't run, since so plain a metal would have no gap with it either."]}, "run_times": {"this_property": ["HSE06 single point with band energies (8 atoms, 135 k-points, bands at 12 k-points): 39 s on 16 vCPUs (Intel Xeon).", "HSE06 single point (8 atoms, 135 k-points): 28 s on 16 vCPUs (Intel Xeon).", "Together these used 18 vCPU-minutes."]}}